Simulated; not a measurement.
{"formula": "RbCrCl3", "space_group": "P-1", "property": "band gap and magnetic moments under pressure", "method": {"name": "r²SCAN+U+rVV10 (U = 1 eV on Cr), from cells of slightly less and more volume with the shape and atoms relaxed, at 0 K", "program": "dft", "known_error": "In our tests of r²SCAN on nine mostly stiff crystals without moments, the gap's dE/d ln V was on average 1.0 eV from the measured one and its dE/dP 7 meV per GPa, though a soft crystal's error per GPa can be many times that, and those tests say nothing of a magnet's slopes."}, "notes": ["The remaining notes are on the crystal's structure and ground state.", "In our tests on five chlorides and bromides, the gap in r²SCAN with a U was up to 1.5 eV too narrow.", "r²SCAN+U+rVV10 can choose the wrong magnetic order, or give one to a crystal that really has none.", "With a U, an order of the d orbitals can distort a crystal far more than it really does."], "caution": "Some of these results are doubtful; see the notes after them.", "values": {"gap_slope_with_pressure_meV_per_GPa": null, "gap_slope_with_log_volume_eV": null, "least_direct_gap_slope_with_log_volume_eV": null, "log_moment_slope_with_log_volume": null, "hydrostatic_bulk_modulus_GPa": null}, "structure": {"cell": {"a": 6.209, "b": 6.907, "c": 6.92, "alpha": 61.02, "beta": 89.94, "gamma": 87.79}, "sites": [["Rb", "2i", 0.246, 0.6665, 0.6636], ["Cr", "1a", 0, 0, 0], ["Cr", "1d", 0.5, 0, 0], ["Cl", "2i", 0.1975, 0.165, 0.6652], ["Cl", "2i", 0.2419, 0.1585, 0.1563], ["Cl", "2i", 0.3103, 0.6648, 0.1636]], "relaxed_in": "r²SCAN+U+rVV10 (U = 1 eV on Cr)", "starting_structure": "a calculated one from the Materials Project"}, "ground_state": {"method": "r²SCAN+U+rVV10", "program": "dft", "energy_above_hull_meV_per_atom": 0, "band_gap_eV": 1.64, "magnetic_order": "antiferromagnetic"}, "notes_on_the_results": {"notes": ["Under pressure the cell has a strain that costs next to nothing, so no slope is given.", "Its elastic constants didn't settle whether the structure is mechanically stable, and these results are for it with its symmetry kept.", "The remaining notes are on the crystal's structure and ground state.", "The crystal's relaxation began in space group C2/m with 10 atoms in the primitive cell, and didn't keep that symmetry."]}, "run_times": {"this_property": ["r²SCAN+U+rVV10 relaxation in a fixed cell, 7 runs (20 atoms, 72 k-points, spin-polarised): from 36 s (4 steps) to 1.8 min (1 step) on 16 vCPUs (AMD EPYC), summing to 7.8 min."]}}